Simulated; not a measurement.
{"formula": "(H3O)Cl·5H2O", "space_group": "Pbcm", "property": "relaxed structure and formation energy", "method": {"name": "r²SCAN+rVV10", "program": "dft", "known_error": "On molecular and organic crystals with hydrogen in our tests, none with a Hubbard U, it put 14 formation energies 0.1 eV per atom below their measured enthalpies, and made volumes 5% too small, on average. Its competing phases and elements may have used any of our builds. Put on one zero, their energies agreed within 0.13 meV per atom in nine of ten, but about one magnetic run in fifty ended in another state."}, "notes": ["A learned potential took the relaxation's first steps, and DFT finished it. No distortion of lower symmetry was looked for, except any that an order of spins or orbitals brings, so the crystal may be unstable against one.", "The hull is built from a list of measured and predicted phases of these elements, in the same method. Most of those were relaxed by a learned potential and then loosely by DFT, which in a few left the potential's cell as it was.", "The formation energy leaves out zero-point energy, which matters with so much hydrogen.", "The cohesive energy is relative to free atoms, and not to free molecules.", "A label such as O1 counts that element's sites, in the structure's order.", "The formation energy is relative to O₂ molecules, H₂ molecules and Cl₂ molecules.", "Our list of phases has no other structure of this formula, so none was compared.", "In a crystal of molecules, the gap in r²SCAN+rVV10 was typically 35 to 45% narrower than by G₀W₀ in our tests."], "structure": {"cell": {"a": 6.017, "b": 6.244, "c": 18.013}, "sites": [["O", "4d", 0.0779, 0.0684, 0.25], ["O", "4d", 0.4087, 0.3185, 0.25], ["O", "8e", 0.136, 0.6314, 0.6143], ["O", "8e", 0.4148, 0.5321, 0.1319], ["H", "4d", 0.2741, 0.2153, 0.25], ["H", "8e", 0.0161, 0.6707, 0.5802], ["H", "8e", 0.0845, 0.5241, 0.7062], ["H", "8e", 0.2176, 0.5203, 0.5878], ["H", "8e", 0.312, 0.6547, 0.1281], ["H", "8e", 0.3803, 0.0577, 0.5891], ["H", "8e", 0.4044, 0.0881, 0.7025], ["Cl", "4c", 0.2421, 0.25, 0]], "relaxed_in": "r²SCAN+rVV10", "before_relaxation": {"source": "a calculated one from the Materials Project", "space_group": "Pbcm", "cell": {"a": 6.384, "b": 6.535, "c": 18.047}, "sites": [["O", "4d", 0.095, 0.0713, 0.25], ["O", "4d", 0.4008, 0.3163, 0.25], ["O", "8e", 0.1518, 0.6411, 0.6159], ["O", "8e", 0.4114, 0.5269, 0.1327], ["H", "4d", 0.2753, 0.212, 0.25], ["H", "8e", 0.0369, 0.6816, 0.5821], ["H", "8e", 0.101, 0.5179, 0.7056], ["H", "8e", 0.2273, 0.5327, 0.589], ["H", "8e", 0.3176, 0.6494, 0.1296], ["H", "8e", 0.3771, 0.0584, 0.5894], ["H", "8e", 0.3981, 0.0933, 0.7023], ["Cl", "4c", 0.2278, 0.25, 0]]}}, "values": {"formation_energy_eV_per_atom": -1.05, "energy_above_hull_meV_per_atom": 2, "cohesive_energy_eV_per_atom": 3.49, "band_gap_eV": 5.76, "gap_is_direct": false, "least_direct_gap_eV": 5.81, "density_g_per_cm3": 1.42, "volume_Å3_per_atom": 8.46, "magnetic_order": "none", "dimensions_of_bonding": 0, "is_polar": false, "nearest_neighbours_Å": {"O–H": 0.97, "H–Cl": 2.17}, "neighbours": {"O1, O3 and O4": "2 H at 0.97 to 0.99 Å (104 to 107° apart)", "O2": "3 H at 1.04 Å", "H1 and H7": "1 O at 1.04 Å, facing 1 O at 1.48 to 1.49 Å (O–H···O 175 to 179°)", "H2 and H6": "1 O at 0.98 Å, facing 1 Cl at 2.17 to 2.18 Å (O–H···Cl 170 to 177°)", "H3": "1 O at 0.98 Å, facing 1 O at 1.81 Å (O–H···O 164°)", "H4": "1 O at 0.97 Å, facing 1 Cl at 2.32 Å (O–H···Cl 152°)", "H5": "1 O at 0.99 Å, facing 1 O at 1.72 Å (O–H···O 176°)", "Cl": "4 H (2 at 2.17 and 2 at 2.18 Å)"}, "lowest_mixture_of_other_formulas": [{"formula": "(H3O)Cl·3H2O", "space_group": "P2_1", "share_of_atoms": 0.7, "formation_energy_eV_per_atom": -1.045, "structure_is_by_analogy": true}, {"formula": "H2O", "space_group": "R-3", "share_of_atoms": 0.3, "formation_energy_eV_per_atom": -1.067, "structure_is_from": "the Materials Project"}], "energy_above_that_mixture_meV_per_atom": 2}, "notes_on_the_results": {"notes": ["The strongest bonds, judged by their lengths, form separate H₃O and H₂O groups and single Cl atoms, and the shortest contact between those is O–H at 1.48 Å. Between atoms other than H it is O–O at 2.51 Å.", "The relaxed crystal is itself among the listed phases, one from the Materials Project, and the Materials Project or the COD lists a sample in its space group.", "No moments survive from a start with parallel spins.", "The band gap is indirect, from a point near k = (0.47, 0.41, 0) to Γ. The least direct gap lies at Γ. Here k is in the reciprocal axes of the conventional cell."]}, "run_times": {"relaxation_and_ground_state": ["The learned potential PET-MAD, first guess at the structure, which DFT may not use (80 atoms): 20 s on 4 vCPUs (Intel Xeon).", "r²SCAN+rVV10 single point (80 atoms, 12 k-points, spin-polarised): 14 s on 16 vCPUs (Intel Xeon).", "r²SCAN+rVV10 relaxation, 2 runs (80 atoms): 22 s (12 k-points, 9 steps) and 23 s (60 k-points, 2 steps) on 16 vCPUs (Intel Xeon).", "r²SCAN+rVV10 single point with band energies, 3 runs (80 atoms, 18 k-points): from 11 s (bands at 14 k-points) to 31 s (bands at 48 k-points) on 16 vCPUs, summing to 53 s.", "Together these used 31 vCPU-minutes."]}}